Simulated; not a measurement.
{"formula": "UHg2", "space_group": "P6/mmm", "property": "altermagnetism and spin splitting", "method": {"name": "r²SCAN", "program": "dft", "known_error": "Its classing of a given order agreed with a second analysis for all 137 antiferromagnets in our tests, so it is as sure as the calculated order and structure."}, "notes": ["These values belong to the calculated collinear order, which may well not be the real one, and another order would have others.", "In the calculated order, spins are opposed in half of the U–U pairs at 3.20 Å. The real crystal's pattern can be another.", "The values leave out spin–orbit coupling.", "The remaining notes are on the crystal's structure and ground state.", "A partly filled 5f shell has several states in r²SCAN, and a calculation can end in one that is up to 0.1 eV per atom above the lowest, with another gap and another ranking of the magnetic orders. In our tests, r²SCAN's volumes for metals with moments on uranium ran from 4% too small to 7% too large.", "The moments on uranium are the spins alone, without the orbital moment, which opposes the spin and is usually as large or larger. The real moments on uranium, and their order, may be quite different, and in many such metals they vanish.", "DFT can miss strong correlation in the 5f bands of uranium, so the real states at the Fermi level may be quite different.", "r²SCAN can give a metal moments that are too large, or that the real one lacks, and can choose the wrong order."], "caution": "The crystal's structure or ground state is in some doubt; see the notes after the results.", "values": {"is_altermagnet": false, "largest_spin_moment_within_a_sphere_μB": 2.72}, "structure": {"cell": {"a": 5.084, "c": 3.196}, "sites": [["U", "1a", 0, 0, 0], ["Hg", "2d", "1/3", "2/3", 0.5]], "relaxed_in": "r²SCAN", "starting_structure": "a measured one from the Crystallography Open Database"}, "ground_state": {"method": "r²SCAN", "program": "dft", "energy_above_hull_meV_per_atom": 0, "magnetic_order": "antiferromagnetic"}, "notes_on_the_results": {"notes": ["It isn't an altermagnet, since a translation takes one spin's atoms to the other's, which makes the two spins' bands the same at every k-point. None of the orders that were searched is one.", "The remaining notes are on the crystal's structure and ground state.", "In its magnetic order, a distortion strains the crystal by up to 0.8%, which is averaged out in the structure that is given."]}}